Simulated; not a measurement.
{"formula": "Ni4Zn3Sn", "space_group": "I4/mmm", "property": "electric field gradients and quadrupole couplings", "method": {"name": "r²SCAN", "program": "our DFT code", "known_error": "In our tests on 74 crystals, 83 quadrupole couplings of various elements lay typically 10% from the measured ones, and within 25% four times in five, though small ones can be far off."}, "notes": ["The gradients are for atoms at rest. Vzz is the tensor's principal value of largest size. A coupling is the size of eQVzz/h, for the isotope's tabulated quadrupole moment Q (Stone, IAEA, INDC(NDS)-0833, 2021). A site's number counts its element's sites in the structure's order.", "Spin–orbit coupling is left out, which can move the gradients at and beside Sn. In our tests it moved some heavy elements' by next to nothing, and Bi's in Bi₂Se₃ by over half.", "The gradient at Ni is less sure than the known error says. In our repeats of gradients over 0.3 × 10²¹ V/m² that passed our other checks, our DFT code's and VASP's sizes differed by over a quarter at 17 of 48 sites of Ni and 12 of 44 of Ir, against 4% of all others."], "caution": "Some of these results are doubtful; see the notes after them.", "values": {"sites": {"Ni": {"Vzz_1e21_V_per_m2": -1.09, "asymmetry": 0.11, "isotope": "61Ni", "quadrupole_coupling_size_MHz": 4.27, "highest_NQR_line_MHz": 2.14}, "Zn1": {"Vzz_1e21_V_per_m2": -2.45, "asymmetry": 0.0, "Vzz_axis": "along c", "isotope": "67Zn", "quadrupole_coupling_size_MHz": 7.23, "highest_NQR_line_MHz": 2.17}, "Zn2": {"Vzz_1e21_V_per_m2": 0.3, "asymmetry": 0.0, "Vzz_axis": "along c", "isotope": "67Zn", "quadrupole_coupling_size_MHz": 0.892, "highest_NQR_line_MHz": 0.268}, "Sn": {"Vzz_1e21_V_per_m2": -4.05, "asymmetry": 0.0}}}, "structure": {"cell": {"a": 3.985, "c": 12.6}, "sites": [["Ni", "8g", 0, 0.5, 0.1318], ["Zn", "2a", 0, 0, 0], ["Zn", "4e", 0, 0, 0.2474], ["Sn", "2b", 0, 0, 0.5]], "relaxed_in": "r²SCAN", "starting_structure": "a calculated one from the Alexandria database"}, "ground_state": {"method": "r²SCAN", "program": "our DFT code", "energy_above_hull_meV_per_atom": 53, "magnetic_order": "none"}, "notes_on_the_results": {"notes": ["At Ni and Sn, a coarser mesh of k-points may change the gradient by up to a quarter, or by 0.04 × 10²¹ V/m² where it is small."]}, "run_times": {"this_property": ["Our DFT code, r²SCAN single point with electric field gradients (8 atoms, 3,969 k-points): 19 s on 16 vCPUs (AMD EPYC).", "Our DFT code, r²SCAN single point with electric field gradients (8 atoms, 1,944 k-points): 30 s on 4 vCPUs (AMD EPYC).", "Together these used 7.1 vCPU-minutes."]}}